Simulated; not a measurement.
{"formula": "NdAl3(BO3)4", "space_group": "R32", "property": "electric field gradients and quadrupole couplings", "method": {"name": "r²SCAN", "program": "our DFT code", "known_error": "In our tests on 74 crystals, 83 quadrupole couplings of various elements lay typically 10% from the measured ones, and within 25% four times in five, though small ones can be far off."}, "notes": ["The gradients are for atoms at rest. Vzz is the tensor's principal value of largest size. A coupling is the size of eQVzz/h, for the isotope's tabulated quadrupole moment Q (Stone, IAEA, INDC(NDS)-0833, 2021). A site's number counts its element's sites in the structure's order.", "Any hyperfine field from the 4f moments of Nd is left out.", "The remaining notes are on the crystal's structure and ground state.", "Nd is calculated as trivalent, with its 4f electrons held in the core, so their moment and levels are left out. Its PAW file is pslibrary's, regenerated with an added f projector that was set by agreement with VASP.", "The gap in r²SCAN is usually too narrow, but the 4f levels that are left out, above all Pr's and Tb's, can really lie inside a wide gap, and make the real one narrower still."], "caution": "Some of these results are doubtful; see the notes after them.", "values": {"sites": {"Nd": {"Vzz_1e21_V_per_m2": null}, "Al": {"Vzz_1e21_V_per_m2": 0.38, "asymmetry": 0.5, "Vzz_axis": "at 75° to its shortest bond (to O)", "isotope": "27Al", "quadrupole_coupling_size_MHz": 1.34, "highest_NQR_line_MHz": 0.386}, "B1": {"Vzz_1e21_V_per_m2": 2.96, "asymmetry": 0.0, "isotope": "11B", "quadrupole_coupling_size_MHz": 2.9, "highest_NQR_line_MHz": 1.45}, "B2": {"Vzz_1e21_V_per_m2": 2.79, "asymmetry": 0.1, "isotope": "11B", "quadrupole_coupling_size_MHz": 2.73, "highest_NQR_line_MHz": 1.37}, "O1": {"Vzz_1e21_V_per_m2": -8.74, "asymmetry": 0.64, "isotope": "17O", "quadrupole_coupling_size_MHz": 5.41, "highest_NQR_line_MHz": 1.52}, "O2": {"Vzz_1e21_V_per_m2": -6.03, "asymmetry": 0.95, "isotope": "17O", "quadrupole_coupling_size_MHz": 3.73, "highest_NQR_line_MHz": 0.995}, "O3": {"Vzz_1e21_V_per_m2": 6.54, "asymmetry": 0.99, "isotope": "17O", "quadrupole_coupling_size_MHz": 4.05, "highest_NQR_line_MHz": 1.07}}}, "structure": {"cell": {"a": 9.34, "c": 7.308}, "sites": [["Nd", "3a", 0, 0, 0], ["Al", "9d", 0.4437, 0, 0], ["B", "3b", 0, 0, 0.5], ["B", "9e", 0.5588, 0, 0.5], ["O", "9e", 0.1487, 0, 0.5], ["O", "9e", 0.4101, 0, 0.5], ["O", "18f", 0.0339, 0.8133, 0.1927]], "relaxed_in": "r²SCAN", "starting_structure": "a calculated one from the Materials Project"}, "ground_state": {"method": "r²SCAN", "program": "our DFT code", "energy_above_hull_meV_per_atom": 0, "magnetic_order_without_4f_moments": "none"}, "notes_on_the_results": {"notes": ["In 10²¹ V/m², Vzz comes out as −9.08 (asymmetry 0.00) at Nd. That isn't given as a value, since the 4f electrons are frozen as a round shell, which leaves out their own gradient.", "By Löwdin's projections, Al's p orbital along the axis of Vzz holds 0.40 electrons, and the two across it 0.41 each on average. These counts move charge from anions to cations, so they compare only between sites with like neighbours, and to about 0.03 electron. In our tests an imbalance of under 0.2 electron followed the gradient poorly.", "Where the asymmetry is near 1, Vzz's sign and axis say little."]}, "run_times": {"this_property": ["Our DFT code, r²SCAN single point with electric field gradients (20 atoms, 208 k-points): 14 s on 4 vCPUs (AMD EPYC).", "Our DFT code, r²SCAN single point (20 atoms, 208 k-points): 27 s on 4 vCPUs (AMD EPYC).", "Together these used 2.7 vCPU-minutes."]}}